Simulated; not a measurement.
{"formula": "La2Ir3PtAl4", "space_group": "P-4m2", "property": "plasma frequency and Fermi velocity", "method": {"name": "r²SCAN", "program": "The DFT code and BoltzTraP2 26.3.1", "known_error": "In our tests on 28 metals, its plasma frequencies missed the measured ones by 13% in the median and were mostly too high, most of all in the magnets Fe and FeSn, at 1.7 and 2.6 times the measured."}, "notes": ["BoltzTraP2 interpolated the bands from 126 irreducible k-points. The sums over the Fermi surface are at 300 K, without spin–orbit coupling. The plasma frequency is Drude's, unscreened. All electrons are taken to have one mean free path λ, which isn't calculated. Correlations that make electrons heavier are left out."], "structure": {"cell": {"a": 4.24, "c": 10.544}, "sites": [["La", "2g", 0, 0.5, 0.2487], ["Ir", "1a", 0, 0, 0], ["Ir", "2g", 0, 0.5, 0.6339], ["Pt", "1b", 0.5, 0.5, 0], ["Al", "1c", 0.5, 0.5, 0.5], ["Al", "1d", 0, 0, 0.5], ["Al", "2g", 0, 0.5, 0.8769]], "relaxed_in": "r²SCAN", "starting_structure": "a calculated one from the Alexandria database"}, "values": {"plasma_frequency_eV": 3.87, "rms_fermi_velocity_1e5_m_per_s": 4.53, "resistivity_times_mean_free_path_1e-16_ohm_m2": 15.6, "lowest_plasma_frequency_eV": 3.33, "highest_plasma_frequency_eV": 4.11, "resistivity_times_mean_free_path_along_best_axis_1e-16_ohm_m2": 13.7, "resistivity_times_mean_free_path_along_worst_axis_1e-16_ohm_m2": 21.4}, "ground_state": {"method": "r²SCAN", "program": "dft", "energy_above_hull_meV_per_atom": 33, "magnetic_order": "none"}, "notes_on_the_results": {"notes": ["The plasma frequency is 4.11 eV in the ab plane and 3.33 along c, with a root mean square of 3.87. On their own k-mesh, these sums have 0.53 states per eV and atom at the Fermi level.", "The resistivity times λ is 13.7 × 10⁻¹⁶ Ω m² in the ab plane and 21.4 along c, with a harmonic mean of 15.6."]}, "run_times": {"this_property": ["r²SCAN single point with band energies (10 atoms, 256 k-points, bands at 50 k-points): 17 s on 4 vCPUs (AMD EPYC).", "r²SCAN single point with band energies, 2 runs (10 atoms, 256 k-points): 13 s (bands at 126 k-points) and 20 s (bands at 320 k-points) on 16 vCPUs (AMD EPYC).", "BoltzTraP2, band interpolation and Boltzmann transport, 2 runs (10 atoms, 10 bands): 4 s (50 irreducible k-points) and 4 s (126 irreducible k-points) on 4 vCPUs (Intel Xeon).", "Together these used 10 vCPU-minutes."]}}